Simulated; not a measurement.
{"formula": "TlGaSe2", "space_group": "I4/mcm", "property": "orbital make-up of the electronic states", "method": {"name": "r²SCAN+rVV10, with Löwdin's projections of the states", "program": "our DFT code", "known_error": "In our tests on 61 crystals, our DFT code and VASP agreed within 0.05 eV on a centre and 1 point on a share nine times in ten, but another choice of orbitals often changes a share by 10 to 60% of itself, and typically moves a centre by 0.1 eV, or by 0.3 for an early metal's d and 0.7 for a metal's p."}, "notes": ["Our DFT code projects the states on free atoms' orbitals, made orthogonal by Löwdin's method, and our own script averages over energy, so counts and shares are approximate.", "A shell's centre is the mean energy of the middle 80% of its filled states, over all its element's atoms, and its marks are the means around their 10% and 90% points. Its count includes its share of the bonds, so a formally empty shell has one too.", "Energies are from the valence-band top, and states are counted down to −17 eV. A shell may have gaps between its marks, so its centre is a mean and needn't be a level. Weight in a distant band can pull a mark far out, and the centre too.", "The shares of the highest filled and the lowest empty state are means over any states that are degenerate with them. Those within 0.3 eV can differ, since a flatter band nearby can outweigh that state.", "The rest of the states lies in shells that aren't named, such as most elements' outer s, or in no orbital, as between the atoms.", "These states are calculated without spin–orbit coupling, which would split Se 4p and Tl 6p.", "The remaining notes are on the crystal's structure and ground state.", "The measured crystal that matches it was made under high pressure, and may be only metastable at normal pressure.", "Without spin–orbit coupling, a narrow gap in r²SCAN+rVV10 of a compound of Sb, Te, Hg or Tl can be too wide as well as too narrow.", "With spin–orbit coupling a gap in r²SCAN+rVV10 is usually too narrow, so it needn't be nearer the real one than the gap without."], "structure": {"cell": {"a": 8.025, "c": 6.42}, "sites": [["Tl", "4a", 0, 0, 0.25], ["Ga", "4b", 0, 0.5, 0.25], ["Se", "8h", 0.1613, 0.6613, 0]], "relaxed_in": "r²SCAN+rVV10", "starting_structure": "a measured one from the Crystallography Open Database"}, "values": {"filled_shells": {"Tl 6s": {"electrons_per_atom": 1.8, "centre_eV": -4.61, "lower_mark_eV": -6.6, "upper_mark_eV": -1.1}, "Tl 6p": {"electrons_per_atom": 1.0, "centre_eV": null, "lower_mark_eV": null, "upper_mark_eV": -1.5}, "Ga 4s": {"electrons_per_atom": 1.0, "centre_eV": -6.99, "lower_mark_eV": -13.6, "upper_mark_eV": -4.4}, "Ga 4p": {"electrons_per_atom": 1.7, "centre_eV": null, "lower_mark_eV": null, "upper_mark_eV": -1.8}, "Se 4p": {"electrons_per_atom": 4.5, "centre_eV": -2.42, "lower_mark_eV": -5.7, "upper_mark_eV": -0.9}}, "shares_within_0.3_eV_of_the_valence_band_top_percent": {"Se 4p": 72, "Tl 6s": 25, "Tl 6p": 1, "the rest": 2}, "shares_within_0.3_eV_of_the_conduction_band_bottom_percent": {"Tl 6p": 75, "Se 4p": 6, "Ga 4p": 4, "Ga 4s": 1, "Tl 6s": 1, "the rest": 13}, "shares_of_the_highest_filled_state_percent": {"Se 4p": 72, "Tl 6s": 26, "the rest": 2}, "shares_of_the_lowest_empty_state_percent": {"Tl 6p": 80, "Ga 4p": 4, "Se 4p": 2, "the rest": 14}}, "ground_state": {"method": "r²SCAN+rVV10", "program": "our DFT code", "energy_above_hull_meV_per_atom": 0, "magnetic_order": "none"}, "notes_on_the_results": {"notes": ["Part of Tl 6p lies far down, among the s bands, which pull its lower mark down to −12.9 eV, and can pull its centre too, which comes out at −4.52 eV, so neither is given as a value.", "Part of Ga 4p lies far down, among the s bands, which pull its lower mark down to −13.0 eV, and can pull its centre too, which comes out at −5.76 eV, so neither is given as a value."]}, "run_times": {"this_property": ["Our DFT code, r²SCAN+rVV10 single point with density of states (8 atoms, 6×6×6 k-mesh, 11×11×11 k-mesh for the density of states): 12 s on 16 vCPUs (AMD EPYC)."]}}